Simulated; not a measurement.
{"formula": "Rb3Ag2FeF9", "space_group": "P-3m1", "property": "magnetic ordering temperature, exchange couplings and magnons", "method": {"name": "r²SCAN linear response, with a classical Monte Carlo", "program": "The DFT code and UppASD 6.0.2"}, "notes": ["The spins are turned slightly, with all the electrons free to relax, and the energy is mapped on E = −Σ J e·e over pairs of unit vectors, so a positive J favours parallel spins.", "The response leaves out the U with which the crystal was relaxed.", "The Curie–Weiss temperature is much rougher than an ordering temperature, and can have the wrong sign where couplings compete.", "A coupling's neighbours are the number of such pairs that an atom of its first site has, on average.", "An element's sites are numbered as they come in the structure.", "The remaining notes are on the crystal's structure and ground state.", "r²SCAN+U can choose the wrong magnetic order, or give one to a crystal that really has none."], "caution": "Some of these results are doubtful; see the notes after them.", "structure": {"cell": {"a": 6.119, "c": 7.535}, "sites": [["Rb", "1a", 0, 0, 0], ["Rb", "2d", "1/3", "2/3", 0.3129], ["Ag", "2d", "1/3", "2/3", 0.8218], ["Fe", "1b", 0, 0, 0.5], ["F", "3e", 0.5, 0, 0], ["F", "6i", 0.1501, 0.8499, 0.6475]], "relaxed_in": "r²SCAN+U (U = 2.5 eV on Fe)", "starting_structure": "a calculated one from the Alexandria database"}, "values": {"curie_temperature_K": 172, "mean_field_temperature_K": 190, "curie_weiss_temperature_K": 190, "model_keeps_the_order": true, "magnon_bandwidth_meV": 29, "mean_spins_with_what_they_induce_μB": {"Fe": 4.0}, "chief_couplings": [{"pair": "Fe–Fe", "distance_Å": 6.12, "neighbours": 6, "J_meV": 2.58}, {"pair": "Fe–Fe", "distance_Å": 7.54, "neighbours": 2, "J_meV": 1.17}, {"pair": "Fe–Fe", "distance_Å": 9.71, "neighbours": 12, "J_meV": 1.4}, {"pair": "Fe–Fe", "distance_Å": 10.6, "neighbours": 6, "J_meV": 0.52}, {"pair": "Fe–Fe", "distance_Å": 12.24, "neighbours": 6, "J_meV": 0.44}, {"pair": "Fe–Fe", "distance_Å": 13.0, "neighbours": 6, "J_meV": 0.85}, {"pair": "Fe–Fe", "distance_Å": 13.0, "neighbours": 6, "J_meV": 0.17}]}, "ground_state": {"method": "r²SCAN+U", "program": "dft", "energy_above_hull_meV_per_atom": 10, "magnetic_order": "ferrimagnetic"}, "notes_on_the_results": {"notes": ["An oxide or a halide without a gap is often a false metal, whose couplings can be far from the real crystal's.", "In this calculation it is a metal. The moments on Ag (0.27 μB) and F2 (0.10 μB) count as induced, and not as spins. Induced moments are by Hirshfeld's partitioning.", "All of one atom's couplings add up to: Fe +49.1 meV. The model fades them out between 12 and 24 Å, and each sum is of the faded ones, though the chief couplings are given whole.", "In the model this order is stable against every small turn, so no spiral, canting or other order lies lower.", "The magnons are from linear spin-wave theory without anisotropy, and the stiffness D of ħω = Dq² is 394 meV Å². That is an exchange stiffness A of 2.6 pJ/m. But the long waves depend too much on distant couplings for that to be given as a value. The higher magnons would be broadened by the electrons' spin flips.", "The response is on a k-mesh of 448 points, with a smearing of 0.1 eV.", "A metal's distant couplings converge slowly. In our test on 142 metals of up to 16 atoms, by the force theorem, a k-mesh 1.5 times as fine, with the couplings faded out by 36 Å, changed the mean-field temperature by a median 1%. It changed those stiffnesses and magnon speeds that we would give as values by a median 3%, and one in ten by over 14%, and it reversed the order's stability against small turns in 9 of the metals.", "The remaining notes are on the crystal's structure and ground state.", "The Fe ions lie on a symmetry axis and, by a rough count from the net moment, may have their d level partly filled. Uniform strains that split it led to no clearly lower state, but no run started from a Jahn–Teller distortion that alternates from ion to ion. So r²SCAN+U could have missed a gap that needs such a distortion, or an order of the orbitals or charges.", "The ground state's Fermi level lies about 0.3 eV below a gap of about 1.4 eV, with 1 hole between them for every 15 atoms.", "The crystal comes out as a metal with its U, which suits insulators: a U favours moments, and an order of charges or orbitals that would open a gap can be missed."]}, "run_times": {"this_property": ["r²SCAN single point (15 atoms, 72 k-points, spin-polarised, light settings): 50 s on 4 vCPUs (Intel Xeon).", "r²SCAN single point with exchange couplings (15 atoms, 448 k-points, spin-polarised): 9.8 min on 4 vCPUs (Intel Xeon).", "UppASD, classical Heisenberg Monte Carlo temperature scan with the model's ground state and spin waves (1 spin and 126 couplings per cell, supercells of some thousands of spins): 2.5 min on 2 vCPUs (AMD EPYC).", "Together these used 47 vCPU-minutes."]}}